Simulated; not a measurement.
{"formula": "Na2TlInS4", "space_group": "P2/m", "property": "Bader charges", "method": {"name": "r²SCAN, with Bader's analysis of the density", "program": "our DFT code", "known_error": "In our tests on over 100 crystals, our DFT code's and VASP's mean charges of an element differed by 0.01 e in the median, and by about 0.3 e at most, in perchlorates, where our DFT code's match a calculation with all the electrons."}, "notes": ["Sites are numbered by element in the order of the structure's list, and are given only where an element's atoms differ by 0.05 e or more.", "A Bader charge is not an oxidation state: in a salt it's usually smaller, and in an alloy it also counts how the atoms share the space.", "Our own script averages the atoms' charges, and gives any maximum of the density on a bond between two like atoms of a non-metal or metalloid to those atoms.", "The values leave out spin–orbit coupling."], "caution": "The crystal's structure or ground state is in some doubt; see the notes after the results.", "values": {"mean_charges_e": {"Na": 0.86, "Tl": 1.07, "In": 1.46, "S": -1.06}, "charges_of_unlike_sites_e": {"S1": -1.02, "S2": -1.1}, "mean_basin_volumes_Å3": {"Na": 9.4, "Tl": 19.1, "In": 15.2, "S": 30.0}}, "structure": {"cell": {"a": 6.715, "b": 3.869, "c": 7.025, "beta": 108.6}, "sites": [["Na", "1a", 0, 0, 0], ["Na", "1e", 0.5, 0.5, 0], ["Tl", "1f", 0, 0.5, 0.5], ["In", "1g", 0.5, 0, 0.5], ["S", "2m", 0.2487, 0, 0.7246], ["S", "2n", 0.2662, 0.5, 0.2771]], "relaxed_in": "r²SCAN", "starting_structure": "a calculated one from the Alexandria database"}, "ground_state": {"method": "r²SCAN", "program": "our DFT code", "energy_above_hull_meV_per_atom": 6, "magnetic_order": "none"}, "notes_on_the_results": {"notes": ["The remaining notes are on the crystal's structure and ground state.", "Without spin–orbit coupling, a narrow gap in r²SCAN of a compound of Sb, Te, Hg or Tl can be too wide as well as too narrow."]}, "run_times": {"this_property": ["Our DFT code, r²SCAN single point with Bader charges (8 atoms, 240 k-points): 21 s on 4 vCPUs (Intel Xeon)."]}}